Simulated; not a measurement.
{"formula": "BaSrAg2Te2F2", "space_group": "P4mm", "property": "point defect", "of": {"defect": "Ni on Ag's site"}, "method": {"name": "r²SCAN supercell at one k-point, searched from several starting structures in PBEsol, relaxed in VASP, given its energies by single points in our DFT code, corrected for its size, and set against HSE06's band edges", "program": "VASP 6.6.1 for the supercells' structures, with our DFT code for their energies, our DFT code for the band edges and the permittivity, and pydefect 0.10.1 for the correction", "known_error": "Twenty-nine levels of Ti to Cu, nearly all in tetrahedral semiconductors, were 0.2 eV from measured ones on average, but both in gaps of over 3.5 eV were 0.8 too high; formation energies were 0.5 eV off for Schottky and Frenkel pairs, nearly all in halides, and a like calculation of neutral oxygen vacancies was 0.8 eV off. All those tests but the oxygen vacancies' had VASP's energies for the supercells, and not our DFT code's. The cells weren't relaxed again in our DFT code, which would usually change the energies only slightly. A capture's relaxation and emission peak are more sensitive to that."}, "notes": ["Charges from +3 to −1 were calculated, in a supercell of 48 atoms whose images lie 9.9 Å apart. There, at one mean-value k-point, away from Γ, VASP relaxed 25 defect structures with PBEsol, and then, with r²SCAN, the best at each charge that the defect held. A relaxation stops, often at its first step in the second functional, once it is predicted to gain under 4 meV more in the first or 8 meV in the second, and that gain is counted. One that runs out of steps may have up to 50 meV left. The size correction (after Kumagai and Oba) uses a static permittivity of 13.2 to 13.9 by axis.", "Where Ni has a partly filled d or f shell, its levels are less sure, since r²SCAN misplaces such a shell.", "F₂ is taken as no richer than at 1000 K and 1 bar, and all else is at 0 K.", "Only the nearest neighbours are listed, so longer bonds may be left out.", "The remaining notes are on the crystal's structure and ground state.", "r²SCAN puts Cu's and Ag's filled d levels too high, so such a compound's gap is typically 0.6 to 1.1 eV too narrow, and can close.", "With spin–orbit coupling a gap in r²SCAN is usually too narrow, so it needn't be nearer the real one than the gap without."], "caution": "Some of these results are doubtful; see the notes after them.", "structure": {"cell": {"a": 4.439, "c": 9.715}, "sites": [["Ag", "2c", 0.5, 0, 0], ["Ba", "1a", 0, 0, 0.3634], ["Sr", "1b", 0.5, 0.5, 0.6436], ["Te", "1a", 0, 0, 0.8091], ["Te", "1b", 0.5, 0.5, 0.1925], ["F", "2c", 0.5, 0, 0.5159]], "relaxed_in": "r²SCAN", "starting_structure": "a calculated one from the Open Quantum Materials Database"}, "values": {"host_band_gap_eV": 2.29, "stable_charges": [1, 0, -1], "transition_levels": [{"charges": "+1/0", "above_valence_band_eV": 0.74, "below_conduction_band_eV": 1.55}, {"charges": "0/-1", "above_valence_band_eV": 1.6, "below_conduction_band_eV": 0.69}], "formation_energy_with_fermi_level_at_valence_band_top_eV": {"+2": 0.44, "+1": 0.23, "0": 0.97, "-1": 2.57}, "formation_energy_with_fermi_level_in_mid_gap_eV": 0.97, "growth_for_these_energies": {"favours_the_defect": "most", "chemical_potentials_from_elements_at_0_K_eV": {"Ni": 0.0, "Ag": -0.02}, "in_equilibrium_with": ["the phases into which the crystal would decompose, in its place", "elemental Ni", "solid SrAgTeF from the Materials Project", "solid SrF₂ from the Materials Project", "solid Ni₃Te₂ (structure by analogy)", "solid SrTe from the Materials Project"]}, "unpaired_electrons": {"+1": 2, "0": 1, "-1": 0}, "capture_of_a_carrier": {"charge_before": 1, "captures": "electron", "zero_phonon_line_eV": 1.55, "relaxation_energy_eV": 0.28, "mean_phonon_energy_meV": 15, "huang_rhys_factor": null, "classical_barrier_to_nonradiative_capture_eV": null, "emission_peak_if_radiative_eV": 1.27, "emission_width_at_300_K_eV": 0.29}}, "ground_state": {"method": "r²SCAN", "program": "our DFT code", "energy_above_hull_meV_per_atom": 7, "magnetic_order": "none"}, "notes_on_the_results": {"notes": ["Aligned by the mean electrostatic potential, HSE06's valence-band top lies 0.32 eV below r²SCAN's, and its conduction-band bottom 0.07 eV above r²SCAN's, whose gap is 1.90 eV with the supercell's settings. These values leave out spin–orbit coupling, which narrows the ground state's gap by 0.20 eV. Unless it is said below, a deep level stays put while those edges move, so its depth changes by that edge's shift.", "The formation energies and levels are from single points in our DFT code with r²SCAN, at the same k-point, on the structures that VASP relaxed: the perfect cell's and the defect's at charges of +3, +2, +1, 0 and −1. The elements' energies are our DFT code's too, as the chemical potentials are. The structures, the spins, the orbitals that decide which states count and the relaxation that follows a capture are VASP's. So are r²SCAN's own gap and band edges above.", "At a charge of +1, with two unpaired electrons and 73% of the atoms' spin on one Ni, it has 4 Te at 2.63 to 2.68 Å and 2 Ag at 3.10 to 3.12 Å, where Ag had 4 Te at 2.90 Å and 4 Ag at 3.14 Å (of which 2 Ag are now 3.41 Å away). At a charge of 0, with one unpaired electron and 91% of the atoms' spin on one Ni, it has 4 Te at 2.70 to 2.80 Å and 4 Ag at 3.08 to 3.31 Å, where Ag had 4 Te at 2.90 Å and 4 Ag at 3.14 Å. At a charge of −1, it has 3 Te at 2.59 Å and 2 Ag at 2.69 Å, where Ag had 4 Te at 2.90 Å and 4 Ag at 3.14 Å (of which 2 Ag are now 3.81 to 3.87 Å away and 1 Te is now 3.93 Å away), and lies 1.0 Å off the site.", "These energies put the crystal 7 meV per atom above its competing phases of other formulas, which is within the functional's error, so it is taken as level with them, which narrows the chemical potentials' range or fixes them.", "At a charge of +1 the defect can capture an electron from the conduction-band bottom, which frees 1.55 eV. The atoms then move, and give 0.28 eV to phonons, so the emission peaks at 1.27 eV. Of that relaxation, 0.18 eV is the correction for the cell's size, mostly for the ions' polarisation beyond it. The motion and its forces are only those within the cell. By the forces that set off that motion, the phonons' mean energy is 15 meV. That makes the band 0.15 eV wide at half its height in the cold, and 0.29 eV at 300 K. The classical barrier to capture and the Huang–Rhys factor are too sensitive to the small forces that were left on the initial structure to be given. Any error in HSE06's gap passes into these energies. Stiff modes rule the phonons' mean energy, so a Huang–Rhys factor made from it would be a lower bound. This isn't the light of a transition within Ni's own d or f shells, which wasn't calculated. In our tests in GaN, this method's emission peaks were 0.15 to 0.9 eV too low.", "With the Fermi level at the valence-band top, the formation energy is 1.76 eV at a charge of +3. By these runs that charge is never stable, and in a larger cell the defect may not keep it."]}, "run_times": {"this_property": ["Our DFT code, r²SCAN single point (8 atoms, 75 k-points): 8 s on 4 vCPUs (AMD EPYC).", "Our DFT code, HSE06 single point with band energies (8 atoms, 75 k-points, bands at 1 k-point): 39 s on 16 vCPUs (AMD EPYC).", "Our DFT code, r²SCAN single point with band energies (8 atoms, 147 k-points, bands at 4 k-points): 11 s on 4 vCPUs (AMD EPYC).", "Our DFT code, r²SCAN DFPT Γ-point phonons, permittivity and Born charges with their ground state (8 atoms, 72 k-points, 200-point k-mesh for the density and further k-points of its own for the field's response): 34 s on 16 vCPUs (AMD EPYC).", "pydefect, finite-size charge corrections, 28 runs: 2 to 3 s each on 4 vCPUs, summing to 65 s.", "Our DFT code, r²SCAN single point, 6 runs (48 atoms, 1 k-point): from 26 s to 1.9 min (spin-polarised) on 4 vCPUs (Intel Xeon), summing to 5.7 min.", "Its runs, timed or not, include those on the perfect crystal, and any on an element, but not those behind its hull of competing phases."]}}